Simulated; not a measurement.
{"formula": "LiY2FeO6", "space_group": "R-3", "property": "effective masses", "method": {"name": "r²SCAN+U without spin–orbit coupling or phonons, as the bare bands' conductivity masses, averaged over each edge's carriers at 300 K", "program": "The DFT code and BoltzTraP2 26.3.1"}, "notes": ["A carrier's mass is the harmonic mean over directions.", "The distance to the next band is the least at one k-point, among the states within 0.1 eV of the edge.", "The masses are averaged over magnetic domains.", "The moments are held in their order, which a real crystal may have lost at 300 K. Another order, even of nearly the same energy, can halve or double a heavy mass.", "These masses can depend strongly on the U, and with the same U two codes differed by a quarter in one of our tests. Real carriers in such a crystal may hop as small polarons, which are left out.", "The remaining notes are on the crystal's structure and ground state.", "In our tests on oxides, the gap in r²SCAN with a U missed measured ones by 0.5 eV on average, and was about as often too wide as too narrow.", "r²SCAN+U can choose the wrong magnetic order, or give one to a crystal that really has none."], "caution": "Some of these results are doubtful; see the notes after them.", "structure": {"cell": {"a": 5.371, "c": 12.465}, "sites": [["Li", "3a", 0, 0, 0], ["Y", "6c", 0, 0, 0.2523], ["Fe", "3b", 0, 0, 0.5], ["O", "18f", 0.0212, 0.4268, 0.2499]], "relaxed_in": "r²SCAN+U (U = 2.5 eV on Fe)", "starting_structure": "a guess, made by putting other elements into another crystal's structure, and relaxing or resizing it with learned potentials"}, "values": {"electron_mass_mₑ": 3.4, "electron_masses_by_direction_mₑ": {"in the ab plane": 5.7, "along c": 1.9}, "electron_density_of_states_mass_mₑ": 6.8, "effective_density_of_conduction_states_at_300_K_per_cm3": 4.5e+20, "distance_to_the_next_conduction_band_of_its_spin_eV": 0.07, "hole_mass_mₑ": 1.4, "hole_masses_by_direction_mₑ": {"in the ab plane": 2.7, "along c": 0.69}, "hole_density_of_states_mass_mₑ": 1.6, "effective_density_of_valence_states_at_300_K_per_cm3": 5.1e+19, "distance_to_the_next_valence_band_of_its_spin_eV": 0.35}, "ground_state": {"method": "r²SCAN+U", "program": "dft", "energy_above_hull_meV_per_atom": 56, "magnetic_order": "antiferromagnetic"}, "notes_on_the_results": {"notes": ["The magnetic cell is twice as large as the crystal's primitive cell. That folds the bands, so the next band can be the same one, brought from another wavevector.", "The remaining notes are on the crystal's structure and ground state.", "Another structure of this formula, one from our own calculations in space group P2_1/c, lies 49 meV per atom below the crystal."], "on_the_method": {"known_error": "We have no test on magnets or on bands as narrow as its electrons', whose masses depend strongly on the functional and the U, and whose real carriers often hop as small polarons."}}, "run_times": {"this_property": ["r²SCAN+U single point with band energies, 5 runs (20 atoms, 216 k-points, spin-polarised): from 20 s (bands at 320 k-points) to 91 s (bands at 300 k-points) on 16 vCPUs, summing to 3.4 min.", "BoltzTraP2, band interpolation and Boltzmann transport (20 atoms, 16 bands, 644 irreducible k-points): 13 s on 4 vCPUs (Intel Xeon).", "Together these used 55 vCPU-minutes."]}}